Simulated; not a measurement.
{"series": "the passivants of one As vacancy (at As78, a vacancy of As) in a stack of Al₂O₃ on In-terminated InAs(001), by the passivant", "what_changes": "the passivant", "about": "These values are gathered from the members' own records, and the series may have further members that aren't given here. A pair of members is compared in the methods that have both. The methods disagree on it if two put it in opposite orders, each by more than any stated margin, and it's otherwise too close to tell if one is within that margin. Signs are counted likewise. A percentage is null where the mean size is within the margin. Agreement between methods doesn't show that they're right.", "quantities": [{"quantity": "the binding energy against the free atoms or radicals, in eV, with the Fermi level at mid-gap in InAs", "methods_and_checks": ["Plane-wave PAW DFT, with waves that fade out about a cutoff of 510 eV and end at 561, the one k-point (¼, ¼, ¼) and 0.01 eV of Gaussian smearing. The meta-GGA r²SCAN and the screened hybrid HSE06 each relaxed all the atoms, at a fixed lattice. The learned potential PET-MAD proposed the forms. Each defect is in its lowest held charge, and a group such as OH is whole unless a note says otherwise. A layer's band edges are calculated apart, in the same functional on a k-mesh, and lined up by the potential at its inner atoms. They are the bulk material's, and lack a thin layer's confinement, though a monolayer's are those of the lone sheet. A crystal's have r²SCAN's shift from spin–orbit coupling, which nothing else has, and a glass's lie in the tails of its bands. Against 10 measured activation energies of H₂'s reaction with dangling bonds and of the H's loss, with zero-point terms, HSE06 was 0.35 eV off on average (16% of their size). That missed our marks, but beat predicting no change between like cases. The others' mean misses were: HISS 0.36 eV (17%), r²SCAN 0.39 eV (18%). At the Si and Ge of a channel, its barriers counted from H₂ in the gas were on average 0.33 eV too low (21%), and its energies to free an H atom 0.48 eV too high (18%). Some of the measured barriers count from H₂ dissolved in the oxide, which could move that first error by 0.1 eV (6%) either way. Those are all in Si, SiGe, SiC or SiO₂, and no other material's, passivant's or step's energy was checked. r²SCAN's anharmonic X–H stretches were on average 2.6% from 12 measured ones, some of them on free surfaces. That failed our check, as it did no better between like cases than predicting no change. Against 10 measured levels of dangling bonds at Si and SiC under SiO₂, HSE06 was 0.58 eV off on average (28% of the gap). That failed our check, as it did no better between like cases than predicting no change. On Si its +1/0 levels were on average 0.31 eV too low (28%), and its 0/−1 levels 0.13 eV too high (12%). On SiC those of a C adatom over a second-layer C, which may not be the measured centre, were 2.01 eV too high (62%). Against 46 measured levels of main-group defects in bulk crystals, placed in the middle of such stacks' channels, HSE06 gave a value for 43, and was 0.13 eV off on average (7% of the gap). That missed our marks, but beat predicting no change between like cases. Against 24 measured levels of transition metals placed likewise, HSE06 was 0.18 eV off on average (13% of the gap). That passed our check. Against 9 measured levels in insulators, which are less surely assigned, HSE06 gave a value for 7, and was 0.54 eV off on average (8% of the insulator's calculated gap), mostly too low. That missed our marks, but beat predicting no change between like cases. Against 36 measured valence offsets at insulators, HSE06 was 0.73 eV off on average (36% of their size), mostly too low. That missed our marks, but beat predicting no change between like cases. HSE06's isotropic hyperfine couplings were a median of 22% from 9 measured ones. That missed our marks, but beat predicting no change between like cases. For Al₂O₃ on In-terminated InAs(001), the HSE06 barrier for holes from InAs into amorphous Al₂O₃, as a mean over its interfaces, is 0.59 eV (22%) under the median of 2 laboratories' measurements. For Al₂O₃ on In-terminated InAs(001), the HSE06 barrier for electrons from the valence edge of InAs into amorphous Al₂O₃, as a mean over its interfaces, is 0.10 eV (3%) under the median of 2 laboratories' measurements. "], "members": [{"member": "F", "note": "At mid-gap HSE06 has the charge +1 when bare, and +2 with the passivant. Bare: In r²SCAN charge +1 lies 1.03 eV lower, by its relaxation alone, once the defect has moved to a site nearby, which isn't counted here. Bare: In HSE06 charge +2 lies 0.74 eV lower, by its relaxation alone, once the defect has moved to a site nearby, which isn't counted here. Bare: In HSE06 these atoms have left their sites in the clean stack, by up to 3.1 Å: in charge +3, +2, +1 and 0, As79; in charge −1, As79 and In86; in charge −2 and −3, In86. The energies and levels of such a charge include that rearrangement. Bare: In HSE06's charge +2, +1 and 0 the stack has rebonded well beyond the defect, and an atom over 5 Å away has moved by over 1 Å. Its energy and levels include that rearrangement. Bare: In HSE06's charge +3, +2, +1, 0 and −1 one of the stack's own H atoms has left its bond (In88–H100), which makes another defect. Its energy and levels include that reaction. With the passivant: In HSE06's charge +2, +1 and 0 the stack has rebonded well beyond the defect, and an atom over 5 Å away has moved by over 1 Å. Its energy and levels include that rearrangement.", "HSE06": 4.15, "HISS": 4.1, "r²SCAN": 4.39}, {"member": "H", "note": "At mid-gap HSE06 has the charge +3 when bare, and +2 with the passivant. In HSE06's charge +3 the passivant has left the vacancy's neighbours, and bonds only to O89. That charge's energies and levels are those of the open vacancy with the passivant beside it. In HSE06's charge +2 the passivant has left the vacancy's neighbours, and bonds only to O89. That charge's energies and levels are those of the open vacancy with the passivant beside it. In HSE06's charge +1 the passivant has left the vacancy's neighbours, and bonds only to O97. That charge's energies and levels are those of the open vacancy with the passivant beside it. In HSE06's charge 0 the passivant has left the vacancy's neighbours, and bonds only to O97. That charge's energies and levels are those of the open vacancy with the passivant beside it. In HSE06's charge −1 the passivant has left the vacancy's neighbours, and bonds only to O97. That charge's energies and levels are those of the open vacancy with the passivant beside it. In HSE06's charge −2 the passivant has left the vacancy's neighbours, and bonds only to O97. That charge's energies and levels are those of the open vacancy with the passivant beside it. Bare: In r²SCAN charge +1 lies 0.87 eV lower, by its relaxation alone, once the defect has moved to a site nearby, which isn't counted here. Bare: In HSE06 charge +2 lies 0.71 eV lower, by its relaxation alone, once the defect has moved to a site nearby, which isn't counted here. Bare: In HSE06 these atoms have left their sites in the clean stack, by up to 3.2 Å: in charge +3, +2, +1 and 0, As79; in charge −1, As79 and In86; in charge −2 and −3, In86. The energies and levels of such a charge include that rearrangement. Bare: In charge −2 the atoms ended in different forms in HSE06 and r²SCAN, so part of their difference is one of structure. Bare: In HSE06's charge +1 and 0 the stack has rebonded well beyond the defect, and an atom over 5 Å away has moved by over 1 Å. Its energy and levels include that rearrangement. Bare: In HSE06's charge +3, +2, +1, 0 and −1 one of the stack's own H atoms has left its bond (In88–H100), which makes another defect. Its energy and levels include that reaction. With the passivant: In HSE06 these atoms have left their sites in the clean stack, by up to 3.1 Å: in charge +3 and +2, As79; in charge +1, 0, −1 and −2, In86. The energies and levels of such a charge include that rearrangement. With the passivant: In HSE06's charge +3, +2, +1 and 0 the stack has rebonded well beyond the defect, and an atom over 5 Å away has moved by over 1 Å. Its energy and levels include that rearrangement. With the passivant: In HSE06's charge +3 and +2 the vacancy isn't open. As in the bare +2 and +1, As79 has moved to about 1.5 Å from the vacant site and bonded to two of its In, and the stack's own H100 has bonded to In71. "}]}, {"quantity": "the energy that passivation takes up, in eV, with atoms exchanged with their elements and the Fermi level at mid-gap in InAs", "methods_and_checks": ["Plane-wave PAW DFT, with waves that fade out about a cutoff of 510 eV and end at 561, the one k-point (¼, ¼, ¼) and 0.01 eV of Gaussian smearing. The meta-GGA r²SCAN and the screened hybrid HSE06 each relaxed all the atoms, at a fixed lattice. The learned potential PET-MAD proposed the forms. Each defect is in its lowest held charge, and a group such as OH is whole unless a note says otherwise. A layer's band edges are calculated apart, in the same functional on a k-mesh, and lined up by the potential at its inner atoms. They are the bulk material's, and lack a thin layer's confinement, though a monolayer's are those of the lone sheet. A crystal's have r²SCAN's shift from spin–orbit coupling, which nothing else has, and a glass's lie in the tails of its bands. Against 10 measured activation energies of H₂'s reaction with dangling bonds and of the H's loss, with zero-point terms, HSE06 was 0.35 eV off on average (16% of their size). That missed our marks, but beat predicting no change between like cases. The others' mean misses were: HISS 0.36 eV (17%), r²SCAN 0.39 eV (18%). At the Si and Ge of a channel, its barriers counted from H₂ in the gas were on average 0.33 eV too low (21%), and its energies to free an H atom 0.48 eV too high (18%). Some of the measured barriers count from H₂ dissolved in the oxide, which could move that first error by 0.1 eV (6%) either way. Those are all in Si, SiGe, SiC or SiO₂, and no other material's, passivant's or step's energy was checked. r²SCAN's anharmonic X–H stretches were on average 2.6% from 12 measured ones, some of them on free surfaces. That failed our check, as it did no better between like cases than predicting no change. Against 10 measured levels of dangling bonds at Si and SiC under SiO₂, HSE06 was 0.58 eV off on average (28% of the gap). That failed our check, as it did no better between like cases than predicting no change. On Si its +1/0 levels were on average 0.31 eV too low (28%), and its 0/−1 levels 0.13 eV too high (12%). On SiC those of a C adatom over a second-layer C, which may not be the measured centre, were 2.01 eV too high (62%). Against 46 measured levels of main-group defects in bulk crystals, placed in the middle of such stacks' channels, HSE06 gave a value for 43, and was 0.13 eV off on average (7% of the gap). That missed our marks, but beat predicting no change between like cases. Against 24 measured levels of transition metals placed likewise, HSE06 was 0.18 eV off on average (13% of the gap). That passed our check. Against 9 measured levels in insulators, which are less surely assigned, HSE06 gave a value for 7, and was 0.54 eV off on average (8% of the insulator's calculated gap), mostly too low. That missed our marks, but beat predicting no change between like cases. Against 36 measured valence offsets at insulators, HSE06 was 0.73 eV off on average (36% of their size), mostly too low. That missed our marks, but beat predicting no change between like cases. HSE06's isotropic hyperfine couplings were a median of 22% from 9 measured ones. That missed our marks, but beat predicting no change between like cases. For Al₂O₃ on In-terminated InAs(001), the HSE06 barrier for holes from InAs into amorphous Al₂O₃, as a mean over its interfaces, is 0.59 eV (22%) under the median of 2 laboratories' measurements. For Al₂O₃ on In-terminated InAs(001), the HSE06 barrier for electrons from the valence edge of InAs into amorphous Al₂O₃, as a mean over its interfaces, is 0.10 eV (3%) under the median of 2 laboratories' measurements. "], "members": [{"member": "F", "note": "At mid-gap HSE06 has the charge +1 when bare, and +2 with the passivant. Bare: In r²SCAN charge +1 lies 1.03 eV lower, by its relaxation alone, once the defect has moved to a site nearby, which isn't counted here. Bare: In HSE06 charge +2 lies 0.74 eV lower, by its relaxation alone, once the defect has moved to a site nearby, which isn't counted here. Bare: In HSE06 these atoms have left their sites in the clean stack, by up to 3.1 Å: in charge +3, +2, +1 and 0, As79; in charge −1, As79 and In86; in charge −2 and −3, In86. The energies and levels of such a charge include that rearrangement. Bare: In HSE06's charge +2, +1 and 0 the stack has rebonded well beyond the defect, and an atom over 5 Å away has moved by over 1 Å. Its energy and levels include that rearrangement. Bare: In HSE06's charge +3, +2, +1, 0 and −1 one of the stack's own H atoms has left its bond (In88–H100), which makes another defect. Its energy and levels include that reaction. With the passivant: In HSE06's charge +2, +1 and 0 the stack has rebonded well beyond the defect, and an atom over 5 Å away has moved by over 1 Å. Its energy and levels include that rearrangement.", "HISS": -3.45, "r²SCAN": -3.54}, {"member": "H", "note": "At mid-gap HSE06 has the charge +3 when bare, and +2 with the passivant. In HSE06's charge +3 the passivant has left the vacancy's neighbours, and bonds only to O89. That charge's energies and levels are those of the open vacancy with the passivant beside it. In HSE06's charge +2 the passivant has left the vacancy's neighbours, and bonds only to O89. That charge's energies and levels are those of the open vacancy with the passivant beside it. In HSE06's charge +1 the passivant has left the vacancy's neighbours, and bonds only to O97. That charge's energies and levels are those of the open vacancy with the passivant beside it. In HSE06's charge 0 the passivant has left the vacancy's neighbours, and bonds only to O97. That charge's energies and levels are those of the open vacancy with the passivant beside it. In HSE06's charge −1 the passivant has left the vacancy's neighbours, and bonds only to O97. That charge's energies and levels are those of the open vacancy with the passivant beside it. In HSE06's charge −2 the passivant has left the vacancy's neighbours, and bonds only to O97. That charge's energies and levels are those of the open vacancy with the passivant beside it. Bare: In r²SCAN charge +1 lies 0.87 eV lower, by its relaxation alone, once the defect has moved to a site nearby, which isn't counted here. Bare: In HSE06 charge +2 lies 0.71 eV lower, by its relaxation alone, once the defect has moved to a site nearby, which isn't counted here. Bare: In HSE06 these atoms have left their sites in the clean stack, by up to 3.2 Å: in charge +3, +2, +1 and 0, As79; in charge −1, As79 and In86; in charge −2 and −3, In86. The energies and levels of such a charge include that rearrangement. Bare: In charge −2 the atoms ended in different forms in HSE06 and r²SCAN, so part of their difference is one of structure. Bare: In HSE06's charge +1 and 0 the stack has rebonded well beyond the defect, and an atom over 5 Å away has moved by over 1 Å. Its energy and levels include that rearrangement. Bare: In HSE06's charge +3, +2, +1, 0 and −1 one of the stack's own H atoms has left its bond (In88–H100), which makes another defect. Its energy and levels include that reaction. With the passivant: In HSE06 these atoms have left their sites in the clean stack, by up to 3.1 Å: in charge +3 and +2, As79; in charge +1, 0, −1 and −2, In86. The energies and levels of such a charge include that rearrangement. With the passivant: In HSE06's charge +3, +2, +1 and 0 the stack has rebonded well beyond the defect, and an atom over 5 Å away has moved by over 1 Å. Its energy and levels include that rearrangement. With the passivant: In HSE06's charge +3 and +2 the vacancy isn't open. As in the bare +2 and +1, As79 has moved to about 1.5 Å from the vacant site and bonded to two of its In, and the stack's own H100 has bonded to In71. "}]}, {"quantity": "the level +2/+1 with the passivant, in eV over the valence edge of InAs"}, {"quantity": "the level +2/0 with the passivant, in eV over the valence edge of InAs"}, {"quantity": "the level +1/0 with the passivant, in eV over the valence edge of InAs"}]}